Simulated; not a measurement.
{"formula": "NaPrO2", "space_group": "I4_1/amd", "property": "point defect", "of": {"defect": "O vacancy"}, "method": {"name": "HSE06 supercell at one k-point, with the atoms held where r²SCAN left them after a search in PBEsol, and corrected for its size", "program": "VASP 6.6.1, with our DFT code for the band gap and the permittivities, and pydefect 0.10.1 for the correction", "known_error": "Seven anion vacancies' levels were 0.5 eV from measured ones on average."}, "notes": ["Charges from +2 to 0 were calculated, in a supercell of 64 atoms whose images lie 9.6 Å apart. There, at one mean-value k-point, away from Γ, VASP relaxed six defect structures with PBEsol, and then, with r²SCAN, the best at each charge that the defect held. A relaxation stops, often at its first step in the second functional, once it is predicted to gain under 4 meV more in the first or 8 meV in the second, and that gain is counted. One that runs out of steps may have up to 50 meV left. The size correction (after Kumagai and Oba) uses a static permittivity of 14 to 27 by axis.", "The remaining notes are on the crystal's structure and ground state.", "Pr is calculated as trivalent, with its 4f electrons held in the core, so their moment and levels are left out. Its PAW file is pslibrary's, regenerated with an added f projector that was set by agreement with VASP.", "Pr's filled 4f level can really lie above the anions' bands, and narrow the gap greatly.", "The gap in r²SCAN is usually too narrow, unless a real 4f level lies inside it."], "caution": "Some of these results are doubtful; see the notes after them.", "structure": {"origin_choice": 2, "cell": {"a": 4.784, "c": 11.135}, "sites": [["Na", "4a", 0, 0.75, 0.125], ["Pr", "4b", 0, 0.25, 0.375], ["O", "8e", 0, 0.25, 0.156]], "relaxed_in": "r²SCAN", "starting_structure": "a calculated one from the Materials Project"}, "values": {"host_band_gap_eV": 4.74, "stable_charges": [2, 1, 0], "further_charges_may_be_stable": true, "transition_levels": [{"charges": "+2/+1", "above_valence_band_eV": 2.49, "below_conduction_band_eV": 2.25}, {"charges": "+1/0", "above_valence_band_eV": 3.69, "below_conduction_band_eV": 1.05}]}, "ground_state": {"method": "r²SCAN", "program": "our DFT code", "energy_above_hull_meV_per_atom": 0, "magnetic_order_without_4f_moments": "none"}, "notes_on_the_results": {"notes": ["VASP then ran HSE06 on three of the defect's structures and on the perfect cell, with the atoms held. Those are the states that were stable in r²SCAN or might become so, and the hybrid hasn't tested any other charge. The valence-band top is the perfect cell's highest level, moved by r²SCAN's step from its k-point to the true top, and the gap of 4.7 eV is HSE06's by our DFT code. The 4f electrons of Pr are held in the core, so any band edge, level or trapping that they would bring is left out.", "As the Fermi level rises through the gap, the defect's charge goes from +2 to +1, then 0. (+2/+1) lies 2.49 eV above the valence-band top and 2.25 eV below the conduction-band bottom. (+1/0) lies 3.69 eV above the valence-band top and 1.05 eV below the conduction-band bottom. No negative state was found to be stable in the gap.", "Counting from the valence-band top, the study from r²SCAN's energies, in the same gap, has (+2/+1) at 2.36 eV; (+1/0) at 3.69 eV.", "At a charge of +2, its 2 nearest Na (at first 2.42 Å away) move about 0.3 Å outwards, and its 3 nearest Pr (at first 2.42 Å away) move about 0.2 Å outwards. At a charge of +1, with one unpaired electron and 67% of the atoms' spin on three Pr and one O, its 2 nearest Na (at first 2.42 Å away) move about 0.15 Å outwards, and its 3 nearest Pr (at first 2.42 Å away) move about 0.1 Å outwards. At a charge of 0, its 2 nearest Na (at first 2.42 Å away) move about 0.05 Å outwards, and its 3 nearest Pr (at first 2.42 Å away) move about 0.1 Å outwards.", "No run was made at a negative charge, since the search stops where PBEsol shows no level of the defect's own for more electrons, so such a state isn't ruled out.", "HSE06 often makes so wide a gap too narrow, by a few tenths of an eV or, in the widest, by over 2 eV, so levels may lie further from one edge or both than is given, and one just inside the true gap may be missed.", "The remaining notes are on the crystal's structure and ground state.", "Learned potentials relaxed some other structures of this formula and put them higher, and DFT didn't calculate them, so one may still be lower."]}, "run_times": {"this_property": ["Our DFT code, r²SCAN single point (8 atoms, 75 k-points): 6 s on 4 vCPUs (Intel Xeon).", "Our DFT code, HSE06 single point with band energies (8 atoms, 75 k-points, bands at 2 k-points): 24 s on 16 vCPUs (AMD EPYC).", "Our DFT code, r²SCAN single point with band energies (8 atoms, 147 k-points, bands at 4 k-points): 8 s on 4 vCPUs (Intel Xeon).", "Our DFT code, r²SCAN DFPT Γ-point phonons, permittivity and Born charges with their ground state (8 atoms, 75 k-points, 144-point k-mesh for the field's response in a reduced basis, 384-point k-mesh for the sum of the electric susceptibility): 3.3 min on 4 vCPUs (AMD EPYC).", "pydefect, finite-size charge corrections, 8 runs: 1 to 2 s each on 4 vCPUs, summing to 14 s.", "Its runs, timed or not, include those on the perfect crystal, and the semilocal search for the defect's structures."]}}